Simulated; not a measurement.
{"material": "amorphous Si oxynitride with 38% N", "nominal_atomic_percent": {"N": 23.82, "O": 38.87, "Si": 37.3}, "how_its_cells_were_made": "The learned potential PET-MAD-S 1.6 cooled 6 melts of about 100 atoms (starting temperature 3600 to 4400 K) at 80 to 98 K/ps, with its pressure corrected to DFT's, to 45% of their starting temperature, and then to 300 K in a few ps. VASP, in r²SCAN+rVV10 without spin, then relaxed each glass's atoms and volume at 0 K. Springs kept the hot anions from pairing. So fast a quench leaves more disorder than a real glass has, and the composition may really crystallise or unmix.", "cells": 6, "density": {"method": "The volume that VASP's r²SCAN+rVV10 gave after the learned potential's quench.", "known_error": "It was 4% from the measured density (root mean square) in 45 oxide glasses and dense films.", "caution": "Some of these results are doubtful; see the notes after them.", "g_per_cm3": 2.68, "notes_on_the_results": {"caution": ["In cell 5, 7.7% of the volume lies over 2.2 Å from any atom, where another cell of this glass has 0%. Such holes can put the density, the conductivity and the dielectric constants far under a dense film's."]}}, "thermal_conductivity": {"method": "Calculated by the harmonic theory of Allen and Feldman, in r²SCAN+rVV10 without spin, by our plane-wave PAW DFT code. That relaxed each cell's atoms again at its volume, to 0.003 eV/Å, and found its force constants by perturbation theory, at 500 eV and Γ. They were interpolated to 4×4×4 wavevectors, with the long-ranged forces of the Born charges. A mode's diffusivity sums its couplings to the others by the heat flux, and we gave that sum's delta function a Gaussian's standard deviation of 1.6 to 1.7 meV, which is four spacings of the lower half of the modes. The modes have Bose–Einstein statistics, and the structure is frozen at every temperature. Anharmonicity, the long free paths of sound waves, any electrons' heat and a film's interfaces are left out.", "known_error": "It usually reads low, and it failed its check on films. For about 55 bulk oxide glasses at room temperature, it gave a median 0.8 of the measured value, and 0.65 to 1.1 for eight in ten. About a quarter of those were measured as diffusivities, which we multiplied by our own heat capacities. For 19 oxide and nitride films the median was 0.8 too, but that range was 0.5 to 1.6, and it predicted the changes between one laboratory's films no better than assuming none. In–Zn and In–Ga–Zn oxides read 0.45 to 0.75, and no oxide of Hf or Zr could be checked. Other temperatures are nearly unchecked, and the cold values can be much lower still, as Si₃N₄'s was at 100 K.", "numerical_tests": "In tests on three to fourteen oxide cells each, other k-points, a higher cutoff or HSE06 moved the value at 300 K by under 2%. Twice the atoms moved Al₂O₃'s by 2%, and SiO₂'s by −1 ± 8%. VASP's force constants, with our own sum, agreed within 3% in two cells.", "cautions": ["Some of these results are doubtful; see the notes after them."], "at_300_k_w_per_m_k": 1.11, "its_standard_error_over_the_cells": 0.03, "by_cell_at_300_k_w_per_m_k": {"1": 1.11, "2": 1.2, "3": 1.06, "4": 1.2, "5": 0.977, "6": 1.12}, "thermal_diffusivity_at_300_k_mm2_per_s": 0.583, "by_temperature_w_per_m_k": {"100 K": 0.454, "150 K": 0.696, "200 K": 0.876, "250 K": 1.01, "300 K": 1.11, "400 K": 1.25, "500 K": 1.34, "600 K": 1.4}, "notes_on_the_results": {"cautions": ["In cells 1, 2 and 4, halving or doubling the Gaussian changes the value at 100 K by 10 to 11%."]}}, "minimum_thermal_conductivity": {"method": "Cahill and Pohl's formula, for comparison, with the speeds of sound from Voigt's averages of VASP's r²SCAN+rVV10 elastic constants. For those a learned potential proposed how the ions follow a strain.", "known_error": "For about 75 oxides and nitrides, the value at 300 K was a median 1.0 times the measured one, and 0.7 to 1.6 for eight in ten. Such cells' Young's moduli average about a fifth under the measured ones, so the speeds are probably a tenth low.", "longitudinal_and_transverse_speeds_km_per_s": [8.13, 4.68], "at_300_k_w_per_m_k": 1.4, "at_high_temperature_w_per_m_k": 1.8}, "thermodynamics": {"method": "Our harmonic sums over the same r²SCAN+rVV10 modes of our DFT code, at constant volume.", "known_error": "They weren't checked against measurements. They leave out anharmonicity, expansion, the glass transition and the configurational entropy.", "heat_capacity_j_per_g_k": {"100 K": 0.209, "150 K": 0.362, "200 K": 0.497, "250 K": 0.613, "300 K": 0.712, "400 K": 0.863, "500 K": 0.965, "600 K": 1.03}, "vibrational_entropy_at_300_k_j_per_k_and_mole_of_atoms": 11.9, "zero_point_energy_mev_per_atom": 108.0}, "vibrations": {"method": "Our sums over the same harmonic r²SCAN+rVV10 modes and Allen–Feldman diffusivities of our DFT code, with the cells pooled. A participation ratio is 1 where all atoms share a mode's energy equally.", "known_error": "They weren't checked against measurements. In four cells of various glasses, VASP's wavenumbers agreed within about 5 cm⁻¹ (root mean square). So small a cell describes the lowest band poorly, and overstates a localised mode's participation ratio.", "columns": ["per cent of the modes", "their mean diffusivity in mm²/s", "per cent of the conductivity at 300 K", "their mean participation ratio at Γ", "per cent of the infrared intensity at Γ, by the Born charges of every cell"], "by_wavenumber_per_cm": {"0 to 100": [2.6, 1.299, 10.0, 0.33, 0.0], "100 to 200": [9.6, 0.835, 23.0, 0.48, 0.3], "200 to 300": [12.2, 0.703, 22.8, 0.48, 1.1], "300 to 400": [13.4, 0.587, 18.9, 0.49, 4.2], "400 to 500": [11.6, 0.453, 11.0, 0.46, 7.8], "500 to 600": [7.0, 0.394, 4.9, 0.41, 4.6], "600 to 700": [6.4, 0.365, 3.3, 0.35, 4.3], "700 to 800": [8.1, 0.258, 2.4, 0.32, 8.5], "800 to 900": [7.6, 0.195, 1.3, 0.25, 17.6], "900 to 1000": [7.0, 0.207, 1.0, 0.18, 23.1], "1000 to 1100": [6.9, 0.245, 0.9, 0.2, 16.5], "1100 to 1200": [5.2, 0.266, 0.5, 0.15, 8.3], "1200 to 1300": [1.8, 0.183, 0.1, 0.06, 2.6], "1300 to 1400": [0.4, 0.046, 0.0, 0.02, 0.9]}}, "dielectric_response": {"method": "Perturbation theory in r²SCAN+rVV10 by our DFT code, on a shifted 2×2×2 mesh, with the ions' part from the harmonic modes at Γ. One soft mode can dominate that part in a cell, so these are medians over every cell.", "known_error": "These weren't themselves checked against measurements. In 356 oxide cells both constants were a median 2% above those of a method in VASP, whose static constant erred by about 25% against measured oxides. That one was 1.6 to 1.8 times too high for five of nine films with much La or Zr, and only 0.4 to 0.6 of the four highest measured constants, those of Nb₂O₅, SrTa₂O₆, LaLuO₃ and a bismuth borate.", "electronic_dielectric_constant": 2.95, "static_dielectric_constant": 5.88, "mean_born_charges_e": {"N": -2.14, "O": -1.8, "Si": 3.24}}, "run_times": ["r²SCAN+rVV10 relaxation, perturbation theory with a field and Allen–Feldman sums in our DFT code, 6 runs (99 to 102 atoms): 284 to 413 s each on 16 vCPUs (AMD EPYC)."]}